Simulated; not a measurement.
{"formula": "C16H10BrF3N2O", "space_group": "P-1", "property": "orbital make-up of the electronic states", "method": {"name": "r²SCAN+rVV10, with Löwdin's projections of the states", "program": "our DFT code", "known_error": "In our tests on 61 crystals, our DFT code and VASP agreed within 0.05 eV on a centre and 1 point on a share nine times in ten, but another choice of orbitals often changes a share by 10 to 60% of itself, and typically moves a centre by 0.1 eV, or by 0.3 for an early metal's d and 0.7 for a metal's p."}, "notes": ["Our DFT code projects the states on free atoms' orbitals, made orthogonal by Löwdin's method, and our own script averages over energy, so counts and shares are approximate.", "A shell's centre is the mean energy of the middle 80% of its filled states, over all its element's atoms, and its marks are the means around their 10% and 90% points. Its count includes its share of the bonds, so a formally empty shell has one too.", "What a shell has below the lowest energy that is counted, as in the 2s bands of N, O and F, is left out, so its count can be short.", "Energies are from the valence-band top, and states are counted down to −12 eV. A shell may have gaps between its marks, so its centre is a mean and needn't be a level. Weight in a distant band can pull a mark far out, and the centre too.", "The shares of the highest filled and the lowest empty state are means over any states that are degenerate with them. Those within 0.3 eV can differ, since a flatter band nearby can outweigh that state.", "The rest of the states lies in shells that aren't named, such as most elements' outer s, or in no orbital, as between the atoms.", "These states are calculated without spin–orbit coupling, which would split Br 4p.", "The remaining notes are on the crystal's structure and ground state.", "In a crystal of molecules, the gap in r²SCAN+rVV10 was typically 35 to 45% narrower than by G₀W₀ in our tests."], "caution": "The crystal's structure or ground state is in some doubt; see the notes after the results.", "values": {"filled_shells": {"C 2p": {"electrons_per_atom": 2.6, "centre_eV": -4.92, "lower_mark_eV": -9.6, "upper_mark_eV": -1.5}, "H 1s": {"electrons_per_atom": 0.7, "centre_eV": -5.18, "lower_mark_eV": -9.7, "upper_mark_eV": -2.4}, "O 2p": {"electrons_per_atom": 4.6, "centre_eV": -2.86, "lower_mark_eV": -6.2, "upper_mark_eV": 0.0}, "N 2p": {"electrons_per_atom": 3.5, "centre_eV": -3.18, "lower_mark_eV": -4.4, "upper_mark_eV": -2.3}, "Br 4p": {"electrons_per_atom": 5.0, "centre_eV": -1.91, "lower_mark_eV": -5.1, "upper_mark_eV": -0.4}, "F 2p": {"electrons_per_atom": 5.2, "centre_eV": -5.95, "lower_mark_eV": -9.7, "upper_mark_eV": -4.0}}, "shares_within_0.3_eV_of_the_valence_band_top_percent": {"O 2p": 46, "C 2p": 36, "Br 4p": 13, "H 1s": 2, "the rest": 3}, "shares_within_0.3_eV_of_the_conduction_band_bottom_percent": {"C 2p": 73, "O 2p": 18, "Br 4p": 2, "H 1s": 2, "the rest": 5}, "shares_of_the_highest_filled_state_percent": {"O 2p": 62, "C 2p": 30, "Br 4p": 3, "H 1s": 2, "the rest": 4}, "shares_of_the_lowest_empty_state_percent": {"C 2p": 72, "O 2p": 18, "Br 4p": 3, "H 1s": 2, "the rest": 5}}, "structure": {"cell": {"a": 6.926, "b": 7.079, "c": 15.463, "alpha": 101.13, "beta": 79.59, "gamma": 96.96}, "sites": [["C", "2i", 0.0649, 0.0807, 0.3298], ["C", "2i", 0.0964, 0.2914, 0.3126], ["C", "2i", 0.1075, 0.9625, 0.1618], ["C", "2i", -0.005, 0.0729, 0.7473], ["C", "2i", 0.1356, 0.3206, 0.2166], ["C", "2i", 0.1418, 0.8062, 0.0928], ["C", "2i", 0.1578, 0.1513, 0.1446], ["C", "2i", 0.1685, 0.2688, 0.4998], ["C", "2i", 0.2238, 0.8404, 0.008], ["C", "2i", 0.2563, 0.0453, 0.3576], ["C", "2i", 0.2378, 0.1808, 0.0578], ["C", "2i", 0.2772, 0.3875, 0.3565], ["C", "2i", 0.2719, 0.0262, -0.011], ["C", "2i", 0.2167, 0.0846, 0.7438], ["C", "2i", 0.308, 0.2432, 0.4158], ["C", "2i", 0.5059, 0.2651, 0.4385], ["H", "2i", -0.0341, 0.2155, 0.7378], ["H", "2i", 0.1059, 0.6602, 0.1057], ["H", "2i", 0.0319, 0.6309, 0.655], ["H", "2i", 0.0514, 0.9249, 0.6125], ["H", "2i", 0.2412, 0.9244, 0.3931], ["H", "2i", 0.2547, 0.5313, 0.3945], ["H", "2i", 0.2751, 0.3276, 0.0459], ["H", "2i", 0.3741, 1.0244, 0.3002], ["H", "2i", 0.3364, 0.0485, 0.9223], ["H", "2i", 0.41, 0.3961, 0.3065], ["O", "2i", 0.1589, 0.4854, 0.2009], ["N", "2i", 0.0565, 0.2878, 0.565], ["N", "2i", 0.3383, 0.7188, 0.543], ["Br", "2i", 0.2711, 0.6251, 0.9156], ["F", "2i", 0.2763, 0.9151, 0.7534], ["F", "2i", 0.2797, 0.2204, 0.8091], ["F", "2i", 0.3177, 0.1283, 0.6664]], "relaxed_in": "r²SCAN+rVV10", "starting_structure": "a measured one from the Crystallography Open Database"}, "ground_state": {"method": "r²SCAN+rVV10", "program": "our DFT code", "energy_above_hull_meV_per_atom": 346, "magnetic_order": "none"}, "notes_on_the_results": {"notes": ["The remaining notes are on the crystal's structure and ground state.", "The crystal's relaxation moved far from the starting structure.", "Its volume ends 8% smaller and its cell's c ends 7% shorter than in the measured structure from which it began. The calculation leaves out thermal and zero-point expansion."]}, "run_times": {"this_property": ["Our DFT code, r²SCAN+rVV10 single point with density of states (66 atoms, 48 k-points, 256-point k-mesh for the density of states): 6.1 min on 16 vCPUs (Intel Xeon)."]}}